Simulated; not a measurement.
{"material": "amorphous Ta₇₆La₂₄ oxide", "nominal_atomic_percent": {"La": 7.36, "O": 69.33, "Ta": 23.31}, "how_its_cells_were_made": "The learned potential PET-MAD-S 1.6 cooled 6 melts of about 100 atoms (starting temperature 3900 to 4500 K) at 86 to 99 K/ps, with its pressure corrected to DFT's, to 45% of their starting temperature, and then to 300 K in a few ps. VASP, in r²SCAN+rVV10 without spin, then relaxed each glass's atoms and volume at 0 K. Springs kept the hot anions from pairing. So fast a quench leaves more disorder than a real glass has, and the composition may really crystallise or unmix.", "cell": "Number 2 of 6. One cell's values scatter about the glass's.", "atoms_in_the_cell": {"La": 7, "O": 68, "Ta": 23}, "structure": {"method": "A learned potential's quench, last relaxed in r²SCAN+rVV10 by our DFT code.", "cubic_cell_side_angstrom": 11.028, "positions_angstrom": {"La": [[2.71, 1.05, 2.22], [10.09, 10.1, 1.26], [2.52, 7.18, 7.88], [8.06, 3.7, 5.57], [10.72, 4.24, 8.0], [6.77, 8.33, 10.24], [4.5, 9.15, 4.88]], "O": [[3.83, 8.32, 2.27], [3.2, 4.23, 10.35], [0.72, 1.07, 0.9], [4.39, 7.24, 6.3], [7.89, 1.98, 9.36], [3.03, 1.53, 5.6], [4.96, 7.27, 0.2], [0.21, 6.51, 0.48], [4.24, 1.91, 8.26], [7.79, 5.85, 10.76], [9.37, 7.93, 10.06], [0.74, 8.55, 8.23], [7.74, 10.21, 0.35], [2.06, 4.66, 4.0], [8.31, 4.35, 8.21], [4.64, 9.96, 10.85], [7.52, 3.04, 0.59], [2.98, 5.88, 1.5], [4.61, 3.47, 5.53], [9.3, 2.03, 6.94], [4.82, 10.75, 6.88], [6.57, 5.53, 6.14], [8.96, 7.86, 1.74], [10.91, 10.32, 9.96], [1.24, 5.44, 9.2], [5.53, 0.85, 4.59], [8.67, 9.98, 3.29], [0.12, 6.13, 3.75], [7.64, 10.99, 5.87], [2.51, 7.37, 10.43], [6.38, 0.0, 9.23], [6.81, 3.65, 3.62], [4.6, 8.66, 8.63], [6.58, 2.16, 6.88], [6.77, 8.17, 5.23], [1.15, 3.19, 6.6], [4.59, 6.06, 3.84], [5.8, 3.96, 9.52], [9.76, 4.1, 10.49], [5.54, 4.7, 1.32], [2.63, 10.73, 8.91], [0.3, 0.57, 5.78], [10.36, 2.63, 2.37], [0.73, 6.25, 6.56], [8.75, 1.54, 4.2], [3.12, 5.02, 6.53], [2.98, 1.54, 10.75], [2.03, 10.02, 0.59], [0.42, 2.11, 9.7], [2.67, 10.32, 3.8], [8.91, 10.44, 8.28], [0.97, 4.04, 1.14], [5.48, 1.79, 0.1], [6.95, 1.13, 2.16], [8.78, 7.18, 4.44], [9.47, 8.12, 6.89], [7.16, 7.53, 8.11], [2.42, 9.26, 6.2], [0.14, 0.08, 3.28], [10.34, 3.63, 4.62], [0.15, 8.68, 4.73], [9.25, 5.69, 6.27], [9.61, 5.09, 2.11], [6.26, 9.69, 3.36], [6.53, 7.18, 2.37], [1.38, 2.44, 3.8], [4.36, 2.54, 2.54], [9.24, 1.21, 0.41]], "Ta": [[1.39, 0.48, 10.14], [7.79, 7.11, 6.47], [4.29, 2.77, 9.94], [2.48, 3.42, 5.41], [7.29, 0.98, 10.95], [7.3, 0.25, 3.93], [4.79, 6.31, 1.87], [10.07, 8.94, 8.66], [8.01, 0.9, 7.54], [6.1, 3.0, 2.09], [7.64, 4.09, 9.89], [3.42, 8.69, 0.5], [0.35, 4.32, 3.11], [1.29, 10.12, 5.04], [10.65, 1.59, 4.3], [10.53, 2.62, 0.46], [1.84, 5.54, 10.99], [4.73, 5.56, 5.61], [7.67, 8.27, 3.35], [4.54, 10.45, 8.78], [10.6, 6.94, 5.33], [9.41, 6.29, 0.77], [4.84, 1.59, 6.22]]}}, "density": {"method": "The volume that VASP's r²SCAN+rVV10 gave after the learned potential's quench.", "known_error": "It was 4% from the measured density (root mean square) in 45 oxide glasses and dense films.", "g_per_cm3": 7.7}, "thermal_conductivity": {"method": "Calculated by the harmonic theory of Allen and Feldman, in r²SCAN+rVV10 without spin, by our plane-wave PAW DFT code. That relaxed the cell's atoms again at its volume, to 0.003 eV/Å, and found its force constants by perturbation theory, at 500 eV and Γ. They were interpolated to 4×4×4 wavevectors, with the long-ranged forces of the Born charges. A mode's diffusivity sums its couplings to the others by the heat flux, and we gave that sum's delta function a Gaussian's standard deviation of 1.1 meV, which is four spacings of the lower half of the modes. The modes have Bose–Einstein statistics, and the structure is frozen at every temperature. Anharmonicity, the long free paths of sound waves, any electrons' heat and a film's interfaces are left out.", "known_error": "It usually reads low, and it failed its check on films. For about 55 bulk oxide glasses at room temperature, it gave a median 0.8 of the measured value, and 0.65 to 1.1 for eight in ten. About a quarter of those were measured as diffusivities, which we multiplied by our own heat capacities. For 19 oxide and nitride films the median was 0.8 too, but that range was 0.5 to 1.6, and it predicted the changes between one laboratory's films no better than assuming none. In–Zn and In–Ga–Zn oxides read 0.45 to 0.75, and no oxide of Hf or Zr could be checked. Other temperatures are nearly unchecked, and the cold values can be much lower still, as Si₃N₄'s was at 100 K.", "at_300_k_w_per_m_k": 0.707, "along_x_y_and_z_at_300_k_w_per_m_k": [0.791, 0.687, 0.642], "by_temperature_w_per_m_k": {"100 K": 0.377, "150 K": 0.502, "200 K": 0.592, "250 K": 0.658, "300 K": 0.707, "400 K": 0.769, "500 K": 0.805, "600 K": 0.827}}, "dielectric_response": {"method": "Perturbation theory in r²SCAN+rVV10 by our DFT code, on a shifted 2×2×2 mesh, with the ions' part from the harmonic modes at Γ. One soft mode can dominate that part in a cell.", "known_error": "These weren't themselves checked against measurements. In 356 oxide cells both constants were a median 2% above those of a method in VASP, whose static constant erred by about 25% against measured oxides. That one was 1.6 to 1.8 times too high for five of nine films with much La or Zr, and only 0.4 to 0.6 of the four highest measured constants, those of Nb₂O₅, SrTa₂O₆, LaLuO₃ and a bismuth borate.", "electronic_dielectric_constant": 4.39, "static_dielectric_constant": 23.6, "mean_born_charges_e": {"La": 4.58, "O": -2.5, "Ta": 5.99}}, "run_times": ["r²SCAN+rVV10 relaxation, perturbation theory with a field and Allen–Feldman sums in our DFT code (98 atoms): 700 s on 16 vCPUs (AMD EPYC)."]}